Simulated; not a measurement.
{"step": "CH3CCHCCH2* → CH2CCHCCH2* + H*", "face": "ScSi(010)", "about": "Part of a network of reactions for the thermal atomic layer deposition of ScSi on itself. The slab was cut from the crystal at rev-vdW-DF2's lattice (a = 3.975, b = 9.870, c = 3.658 Å), and is 7.6 Å thick, with its lowest 50% of atoms held and Sc and Si outermost. In rev-vdW-DF2 it had the lowest surface energy of 26 endings of 9 low-index faces that aren't polar, each in its smallest cell, at chemical potentials midway between those of the film's equilibria with its two neighbouring solids. In rev-vdW-DF2's tests of this slab with Cl, CO and an adatom, a finer k-mesh than the energies' moved an energy of adsorption by up to 0.01 eV (0.6%), a wider cell (where the site was the same) by 0.007 eV (0.3%), and more held layers by 0.02 eV (1.1%), where the percentages are of those energies' mean size. Its low work function can bring the program's warning of density in the vacuum, but 7.5 Å more vacuum moved the energies of HN(CH₃)₂, CH₃ and Br by at most 0.001 eV (0.1% of their binding).", "method": "Plane-wave PAW DFT in our DFT code. rev-vdW-DF2 made the structures and vibrations, from starts that learned potentials proposed, and r²SCAN+rVV10, optB88-vdW and RPBE are single points on those structures. optB88-vdW is close kin to rev-vdW-DF2, so their agreement shows little, and RPBE has no dispersion, so it binds large fragments too weakly. A star marks what is adsorbed. Each fragment is alone in its cell on a clean face, where a film that grows is crowded and rough. Energies are electronic, with no zero-point energy unless they say so. The slab is Sc32Si32, with its lowest 32 atoms held, in a cell of 1.16 nm² by 25 Å, with a dipole correction. Its k-mesh is 2×2 shifted for structures and 3×3 for energies, which are extrapolated from a Gaussian smearing of 0.2 eV. Each energy had a search for lower electronic states. rev-vdW-DF2's also tested for a magnet, and the other methods have spin only where it found one. Wavenumbers are with the slab held still, so by the reduced mass the stretch of a bond to one of its atoms is too low, by up to about half where that atom is much the lighter. Reactants and products are each at their lowest found, and apart, from runs that aren't among those timed here. Atoms count as bonded within 1.22 times the sum of their covalent radii plus 0.1 Å, and hollows of different stacking aren't told apart.", "search": "The learned potential PET-MAD began 18 scans and 40 guesses with the bonds half made, and refined the lowest, which it also tried at 24 other places. Another learned potential climbed from 32 copies of the lowest tops. DFT tried 3 of the lowest paths, and a lower one may exist. Moves between sites and conformers are taken to be faster than the step. One calculator jumped between all these structures, which is the likely cause of any warning on its trajectory's energy.", "known_errors": ["Against 15 barriers of small molecules on Ru, Rh, Ir and NiAl, derived from measurements (three are those of functionals that match molecular beams, one of them RPBE), the mean absolute error was 0.41 eV (46% of the mean size) in rev-vdW-DF2, 0.50 (55%) in r²SCAN+rVV10, 0.35 (39%) in optB88-vdW and 0.16 (18%) in RPBE. On average rev-vdW-DF2 put the 7 from the gas 0.56 eV (77%) too low, the 5 splittings on the surface 0.29 eV (31%) too low and the 3 recombinations 0.28 eV (22%) too high. In rev-vdW-DF2, 29 differences between them of over 0.2 eV (0.87 on average) were 58% off, and 86% had the right sign. So rev-vdW-DF2 missed our pass mark (0.2 eV and 25%, with differences under 50% off and 85% right in sign). RPBE met it. Trends between faces are barely tested. No measured case had a halogen, a precursor or a large ligand, or was on Mo or a silicide.", "A random 162 steps were searched again on PET-MAD alone, about three times as hard and from another seed. In rev-vdW-DF2 its top was over 0.1 eV lower (about 14% of a typical barrier) in 24, and that much higher in 11. Only 10 of the lower ones were converged saddles that lead to the products, and those were at most 0.5 eV lower.", "As a test of the program alone, VASP made r²SCAN+rVV10 single points on the same structures for 1099 steps of smaller fragments without spin. Its barriers differed from our DFT code's by a mean 0.004 eV (0.6% of their mean size), and by at most 0.03."], "outcome": "The top is a saddle that was converged on DFT's forces, with a negative curvature along its mode. DFT relaxations from its two sides gave the structures before and after it. Those could stop at 0.05 eV/Å, so either may be a shelf and no true minimum.", "top_above_the_reactants_eV": {"rev-vdW-DF2": 1.08, "r²SCAN+rVV10": 1.15, "optB88-vdW": 1.04, "RPBE": 1.08, "range": "0.11 eV, 10% of their mean size (0.11 eV without RPBE)"}, "reaction_energy_eV": {"rev-vdW-DF2": 0.08, "r²SCAN+rVV10": 0.09, "optB88-vdW": 0.05, "RPBE": 0.15, "range": "0.10 eV, of values near zero (0.04 eV without RPBE)", "signs": "agree"}, "rates": {"about": "By transition-state theory, at kT/h over the highest in free energy of the top and the two sides, with no tunnelling, diffusion or count of equivalent paths. Where two fragments meet, a constant is per site, and is to be multiplied by both coverages. The adsorbate's atoms vibrate harmonically on a rigid slab, with imaginary modes and those under 50 cm⁻¹ raised to that, which understates the entropy of what is loosely bound.", "°C": [200, 300, 400], "forward": {"rev-vdW-DF2_zero_point_change_to_the_top_eV": -0.15, "rev-vdW-DF2_prefactor_over_the_top_at_300_°C_per_s": "3.8e+12", "log10_rate_constant_per_s": {"rev-vdW-DF2": [2.6, 4.4, 5.7], "r²SCAN+rVV10": [1.9, 3.8, 5.1], "optB88-vdW": [3.1, 4.8, 6.0], "RPBE": [2.6, 4.4, 5.7], "range": [1.2, 1.0, 0.9], "range_without_RPBE": [1.2, 1.0, 0.9]}}, "backward": {"rev-vdW-DF2_zero_point_change_to_the_top_eV": 0.07, "rev-vdW-DF2_prefactor_over_the_top_at_300_°C_per_s": "7.1e+12", "log10_rate_constant_per_s": {"rev-vdW-DF2": [1.5, 3.5, 4.9], "r²SCAN+rVV10": [0.8, 2.9, 4.4], "optB88-vdW": [1.6, 3.6, 5.0], "RPBE": [2.2, 4.1, 5.4], "range": [1.4, 1.2, 1.0], "range_without_RPBE": [0.8, 0.7, 0.6]}}}, "in_rev-vdW-DF2": {"apart": {"CH3CCHCCH2*": "C to 2 Sc (×2); C to 2 Sc and 1 Si (×2)", "CH2CCHCCH2*": "C to 2 Sc (×3); C to 2 Sc and 1 Si (×2)", "H*": "H to 2 Sc"}, "along_the_path": {"before": {"eV_against_the_top_on_the_structures_mesh": -1.04, "parting_C8–H11_Å": 1.11, "bonded": "C to 2 Sc (×2); H to 1 Sc; C to 2 Sc and 1 Si"}, "top": {"eV_against_the_top_on_the_structures_mesh": 0.0, "parting_C8–H11_Å": 1.82, "bonded": "C to 2 Sc (×2); H to 1 Sc (×2); C to 2 Sc and 1 Si; C to 1 Sc (×2)"}, "after": {"eV_against_the_top_on_the_structures_mesh": -0.18, "parting_C8–H11_Å": 2.73, "bonded": "C to 2 Sc (×2); H to 1 Sc; C to 2 Sc and 1 Si; C to 1 Sc (×2); H to 2 Sc and 1 Si"}}, "at_the_top": {"bonds_to_the_slab_Å": {"C1–Sc(s)": [2.51, 2.53], "H3–Sc(s)": [2.29], "C4–Si(s)": [1.93], "C4–Sc(s)": [2.56, 2.64], "C5–Sc(s)": [2.63], "C7–Sc(s)": [2.31, 2.34], "C8–Sc(s)": [2.58], "H11–Sc(s)": [1.99]}, "own_bonds_Å": {"C1–C4": 1.42, "C4–C5": 1.44, "C5–C7": 1.42, "C7–C8": 1.42}, "bader_charge_e": -2.5, "bader_charges_e": {"C1": -0.44, "C4": -0.86, "C5": -0.16, "C7": -0.5, "C8": -0.14}, "work_function_eV": {"clean": 2.93, "with_it": 3.24}, "d_band_centre_of_the_bonded_atoms_when_clean_eV": 1.38, "largest_move_of_a_slab_atom_Å": 0.34, "wavenumbers_cm-1": "790i 138 151 176 206 262 282 318 354 394 471 511 525 617 639 755 831 900 965 1009 1126 1145 1202 1218 1269 1373 1405 1427 2811 2888 2921 3048 3049", "structure_Å": "C1 0.00 0.00 1.87; H2 -0.08 0.00 2.96; H3 -0.75 0.65 1.37; C4 0.89 -0.91 1.24; C5 1.49 -1.96 2.03; H6 0.94 -2.22 2.96; C7 2.78 -2.49 1.79; C8 3.11 -3.71 2.43; H9 4.16 -4.01 2.49; H10 2.48 -4.11 3.24; H11 3.03 -5.05 1.21; Sc(s) -1.39 -1.14 0.09; Sc(s) 1.03 1.47 0.11; Si(s) 1.29 -1.14 -0.64; Sc(s) 1.74 -3.88 0.25; Sc(s) 3.95 -1.30 0.15"}}, "run_times": ["a search for a fragment's poses with the learned potential PET-MAD (75 atoms): 605 s on 16 vCPUs (AMD EPYC).", "a search for a step's saddles with the learned potential PET-MAD (75 atoms): 952 s on 16 vCPUs (Intel Xeon).", "rev-vdW-DF2 search for a saddle and its ends in our DFT code, with the learned potential PET-MAD choosing the steps (75 atoms): 1,093 s on 16 vCPUs (Intel Xeon).", "rev-vdW-DF2 relaxation of a slab in our DFT code (64 atoms): 66 s on 16 vCPUs (Intel Xeon).", "rev-vdW-DF2 single point on a slab in our DFT code, with a search for lower electronic states, 3 runs (64 to 75 atoms): 26 to 247 s each on 16 vCPUs (AMD EPYC, Intel Xeon).", "r²SCAN+rVV10 single point on a slab in our DFT code, with a search for lower electronic states, 2 runs (64 to 75 atoms): 99 to 170 s each on 16 vCPUs (AMD EPYC, Intel Xeon).", "optB88-vdW single point on a slab in our DFT code, with a search for lower electronic states, 2 runs (64 to 75 atoms): 34 to 128 s each on 16 vCPUs (AMD EPYC, Intel Xeon).", "RPBE single point on a slab in our DFT code, with a search for lower electronic states, 2 runs (64 to 75 atoms): 37 to 48 s each on 16 vCPUs (AMD EPYC, Intel Xeon).", "searches for saddles and their ends with a learned potential, and not DFT (75 atoms): 18 s on one shared H100.", "rev-vdW-DF2 force constants of an adsorbate by finite differences in our DFT code, 2 runs (75 atoms): 487 to 677 s each on 16 vCPUs (AMD EPYC)."]}